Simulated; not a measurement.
{"formula": "Ti2FeB2", "space_group": "Cmmm", "property": "magnetic ground state among collinear orders", "method": {"name": "r²SCAN", "program": "dft", "known_error": "On metals of V to Ni other than oxides and halides in our tests, it told rightly whether a magnet has a net moment or is an antiferromagnet in 82 of 96, made strong magnets' net moments 14% too large on average, and gave moments to 13 of 22 that have no magnetic order. Its competing phases and elements may have used any of our builds. Put on one zero, their energies agreed within 0.13 meV per atom in nine of ten, but about one magnetic run in fifty ended in another state."}, "notes": ["The moments are spins alone, and a site's is that within a sphere whose radius is about 0.4 of its atom's shortest bond.", "r²SCAN puts the magnetic metals Cr, Fe and Co too low in energy beside many of their compounds, so one that has been made can seem unstable, most of all where that element is among its competing phases.", "Plain r²SCAN's moments in the antiferromagnetic metals that we tested were about right where the measured ones are large, but 1 to 2 μB too high where those are about 2 μB or less. Plain r²SCAN also gives moments, small or large, to many metals that have no magnetic order."], "caution": "Some of these results are doubtful; see the notes after them.", "structure": {"cell": {"a": 3.021, "b": 10.93, "c": 3.161}, "sites": [["Ti", "4i", 0, 0.1332, 0], ["Fe", "2c", 0.5, 0, 0.5], ["B", "4j", 0, 0.2929, 0.5]], "relaxed_in": "r²SCAN", "starting_structure": "a calculated one from the Open Quantum Materials Database"}, "values": {"magnetic_order": "antiferromagnetic", "kind_of_order_is_decided_in_this_method": true, "net_moment_μB_per_formula_unit": 0.0, "site_moments_μB": {"Ti": [0.25, -0.25], "Fe": [1.46, -1.46]}, "list_of_orders": [{"order": "the ground state's order (spins opposed in none of the Fe–Fe pairs at 3.02 Å, none at 3.16 Å and all at 5.67 Å)", "energy_meV_per_magnetic_atom": -1.5}, {"order": "spins opposed in none of the Fe–Fe pairs at 3.02 Å, none at 3.16 Å and half at 5.67 Å", "energy_meV_per_magnetic_atom": -1.1}, {"order": "parallel spins", "energy_meV_per_magnetic_atom": 0}, {"order": "spins opposed in all of the Fe–Fe pairs at 3.02 Å, none at 3.16 Å and half at 5.67 Å (1.1 μB on Fe)", "energy_meV_per_magnetic_atom": 17.6}]}, "ground_state": {"method": "r²SCAN", "program": "dft", "energy_above_hull_meV_per_atom": 34}, "notes_on_the_results": {"notes": ["By their coarse meshes of k-points, the list's energies can be several meV off.", "Another structure of this formula, one from Alexandria in space group P4/mbm, lies 18 meV per atom below the crystal.", "Spins are parallel out to 4.37 Å, and opposed in all of the Fe–Fe pairs at 5.67 Å and in none at 6.04 Å. The spins form alternating (010) layers, 5.5 Å apart.", "This is the lowest state found from 14 collinear starts. The list's distances and energies, per Fe, are from rougher runs with fewer k-points, on the structure relaxed from parallel spins. With the two compared states relaxed and with the full k-points, this state lies 5.5 meV per Fe below parallel spins. The list leaves out further states, from +22 up."]}}